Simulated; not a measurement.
{"formula": "Pt0.75Rh0.25", "space_group": "Fm-3m", "property": "random alloy", "of": {"alloy": "Pt1-xRhx", "x": 0.25}, "method": {"name": "r²SCAN on a special quasirandom cell of 60 atoms, at 0 K and without the entropy of mixing", "program": "The DFT code, and icet 4.0 for the arrangement", "known_error": "In our tests on six alloys of two metals, the mixing energy missed the measured or fitted one by 17 meV per atom on average, and by 48 in Cu–Au."}, "notes": ["Neither end member was found to have moments, and the cell was calculated without spin.", "The distances are means over each shared site's 12 nearest atoms.", "The formation energy is relative to fcc Pt and fcc Rh."], "values": {"mixing_energy_meV_per_atom": -9.2, "interaction_parameter_eV_per_shared_site": -0.049, "formation_energy_eV_per_atom": -0.009, "density_g_per_cm3": 19.16, "volume_Å3_per_atom": 14.91, "volume_above_vegards_law_percent": 0.1, "mean_nearest_neighbour_distances_Å": {"Pt–Pt": 2.77, "Pt–Rh": 2.75, "Rh–Rh": 2.73}}, "structure": {"cell": {"a": 3.907}, "sites": [[{"Pt": 0.75, "Rh": 0.25}, "4a", 0, 0, 0]], "relaxed_in": "r²SCAN", "starting_structure": "one between the relaxed Pt and Rh, both begun in the structure of Pt, which is a measured one from the Crystallography Open Database"}, "ground_state": {"method": "r²SCAN", "program": "dft", "energy_above_hull_meV_per_atom": 17}, "notes_on_the_results": {"notes": ["Among measured and predicted phases the hull is of RhPt3 (I4/mmm), and lies 26 meV per atom below the end members in this structure, from which the mixing energy is taken.", "The mixing energy takes the end members on the cell's own k-points, and would be −10.2 meV per atom with them on their usual meshes. In our tests on small cells of metals, the k-points left errors of up to 4 meV per atom in the mixing energy.", "The structure is the supercell's average, in Pt's symmetry, and the atoms lie up to 0.06 Å from its sites. A learned potential took the relaxation's first steps, and DFT finished it.", "The crystal lies 17 meV per atom above another structure of this formula, one from the Materials Project in space group I4/mmm. That structure has a formation energy of −0.025 eV per atom and 15.0 Å³ per atom, and is listed with 4 atoms in its primitive cell. On its own mesh of k-points, that structure's gap is zero in r²SCAN (a full calculation may find another magnetic order, and a gap that differs by about 1 eV)."]}, "run_times": {"this_property": ["r²SCAN single point, 14 runs: from 1 s (1 atom, 15×15×15 k-mesh, light settings) to 55 s (1 atom, 7,200 k-points) on 4 vCPUs, summing to 2.6 min.", "r²SCAN single point (60 atoms, 120 k-points): 16 min on 16 vCPUs (AMD EPYC).", "r²SCAN relaxation, 7 runs (1 atom): from 3 s (14×14×14 k-mesh, 2 steps) to 12 s (2,000 k-points, spin-polarised, 6 steps) on 4 vCPUs, summing to 47 s.", "r²SCAN relaxation (60 atoms, 48 k-points, 4 steps): 28 min on 16 vCPUs (AMD EPYC).", "r²SCAN single point with band energies, 2 runs (1 atom): 2 s (14×14×14 k-mesh, bands at 376 k-points) and 3 s (15×15×15 k-mesh, bands at 413 k-points) on 4 vCPUs.", "r²SCAN single point with density of states (1 atom, 21×21×21 k-mesh): 3 s on 4 vCPUs (Intel Xeon).", "r²SCAN+SOC single point with density of states (1 atom, 21×21×21 k-mesh): 9 s on 4 vCPUs (Intel Xeon).", "The learned potential PET-MAD, first guess at the structure, which DFT may not use (1 atom): 12 s on 4 vCPUs (Intel Xeon).", "The learned potential PET-MAD, relaxations of the shaken end members, with the choice of their supercell (60 atoms): 56 s on 4 vCPUs (Intel Xeon).", "icet and the learned potential PET-MAD, search for a special quasirandom structure, and its relaxation to start DFT from (60 atoms): 23 s on 4 vCPUs (Intel Xeon).", "Together these used 12 vCPU-hours.", "Of these, the runs added for a random alloy's supercell used 12 vCPU-hours.", "Its runs, timed or not, include those on its pure end members."]}}